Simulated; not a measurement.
{"formula": "Mo10Si5P", "space_group": "I422", "property": "Bader charges", "method": {"name": "r²SCAN, with Bader's analysis of the density", "program": "our DFT code", "known_error": "In our tests on over 100 crystals, our DFT code's and VASP's mean charges of an element differed by 0.01 e in the median, and by about 0.3 e at most, in perchlorates, where our DFT code's match a calculation with all the electrons."}, "notes": ["Sites are numbered by element in the order of the structure's list, and are given only where an element's atoms differ by 0.05 e or more.", "A Bader charge is not an oxidation state: in a salt it's usually smaller, and in an alloy it also counts how the atoms share the space.", "Our own script averages the atoms' charges, and gives any maximum of the density on a bond between two like atoms of a non-metal or metalloid to those atoms.", "Electrons between the atoms, as in an electride, count as an atom's unless the density has a maximum there."], "structure": {"cell": {"a": 9.617, "c": 4.886}, "sites": [["Mo", "4c", 0, 0.5, 0], ["Mo", "16k", 0.0764, 0.2223, 0.2524], ["Si", "2a", 0, 0, 0], ["Si", "8j", 0.1671, 0.6671, 0.25], ["P", "2b", 0, 0, 0.5]], "relaxed_in": "r²SCAN", "starting_structure": "a calculated one from the Materials Project"}, "values": {"mean_charges_e": {"Mo": 0.36, "Si": -0.48, "P": -1.22}, "charges_of_unlike_sites_e": {"Mo1": 0.24, "Mo2": 0.39, "Si1": -0.25, "Si2": -0.54}, "mean_basin_volumes_Å3": {"Mo": 14.3, "Si": 13.7, "P": 14.6}}, "ground_state": {"method": "r²SCAN", "program": "our DFT code", "energy_above_hull_meV_per_atom": 44, "magnetic_order": "none"}, "run_times": {"this_property": ["Our DFT code, r²SCAN single point with Bader charges (16 atoms, 375 k-points): 69 s on 4 vCPUs (AMD EPYC)."]}}